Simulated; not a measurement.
{"formula": "La3SnO", "space_group": "Cmmm", "property": "Mössbauer parameters", "of": {"nucleus": "119Sn"}, "method": {"name": "r²SCAN+rVV10", "program": "dft", "known_error": "In our tests its isomer shifts missed 27 measured ones by 0.12 mm/s on average, and its splittings were typically a quarter off, and too large for tin(II)."}, "notes": ["The parameters are for atoms at rest. Velocities are for the γ ray of 23.87 keV. The splitting has the sign of eQVzz, for the excited level's tabulated quadrupole moment Q of −132 mb (Stone, IAEA, INDC(NDS)-0833, 2021).", "The isomer shift is against CaSnO₃ or SnO₂, from the density at the nucleus by a straight line that is fitted to the measured shifts of 27 sites. How well it ranks similar crystals hasn't been tested.", "Spin–orbit coupling is left out, which can move the gradients at and beside Sn. In our tests it moved some heavy elements' by next to nothing, and Bi's in Bi₂Se₃ by over half."], "structure": {"cell": {"a": 6.972, "b": 15.233, "c": 4.901}, "sites": [["La", "4e", 0.25, 0.25, 0], ["La", "4g", 0.2475, 0, 0], ["La", "4j", 0, 0.363, 0.5], ["Sn", "4j", 0, 0.1324, 0.5], ["O", "4i", 0, 0.3771, 0]], "relaxed_in": "r²SCAN+rVV10", "starting_structure": "a calculated one from the Alexandria database"}, "values": {"sites": {"Sn": {"isomer_shift_mm_per_s": 1.82, "quadrupole_splitting_mm_per_s": -0.66, "Vzz_1e21_V_per_m2": 7.73, "asymmetry": 0.43, "Vzz_axis": "along b (towards a neighbouring La)"}}}, "ground_state": {"method": "r²SCAN+rVV10", "program": "dft", "energy_above_hull_meV_per_atom": 58, "magnetic_order": "none"}, "notes_on_the_results": {"notes": ["By Löwdin's projections, Sn's valence shell holds 1.38 s and 3.02 p electrons, of which the p orbital along the axis of Vzz holds 0.94 electrons, and the two across it 1.04 each on average. These counts move charge from anions to cations, so they compare only between sites with like neighbours, and to about 0.03 electron. In our tests an imbalance of under 0.2 electron followed the gradient poorly. In a few test crystals an s electron was worth about +3.6 mm/s of shift, and a p electron −0.4.", "The remaining notes are on the crystal's structure and ground state.", "The crystal lies 58 meV per atom above another structure of this formula, one from Alexandria in space group Pm-3m."]}, "run_times": {"this_property": ["r²SCAN+rVV10 single point with electric field gradients, 2 runs (10 atoms): 20 s (880 k-points) and 28 s (1,536 k-points) on 16 vCPUs (AMD EPYC).", "r²SCAN+rVV10 single point (10 atoms, 320 k-points): 17 s on 16 vCPUs (AMD EPYC).", "Together these used 17 vCPU-minutes."]}}